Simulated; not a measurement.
{"formula": "K3Sc2NpTe6", "space_group": "C2/m", "property": "magnetic ground state among collinear orders", "method": {"name": "r²SCAN+rVV10", "program": "dft", "known_error": "On compounds of Ce, Yb and the actinides in our tests, it told rightly whether a magnet has a net moment or is an antiferromagnet in 29 of 41, and gave moments to 30 of 43 that have no magnetic order."}, "notes": ["The moments are spins alone, and a site's is that within a sphere whose radius is about 0.4 of its atom's shortest bond.", "The values with spin–orbit coupling rest on a further run, with no atom moved and the spins started along c. All the others leave it out. A small change in an actinide's spin doesn't show that the coupling matters little.", "A partly filled 5f shell has several states in r²SCAN, and a calculation can end in one that is up to 0.1 eV per atom above the lowest, with another gap and another ranking of the magnetic orders.", "The moments on neptunium are the spins alone, without the orbital moment, which opposes the spin and is usually as large or larger. The real moments on neptunium, and their order, may be quite different, or they may vanish.", "The fillings of the 5f orbitals in these states weren't compared, so some of the difference between them may not be a coupling of the spins.", "The ground state's band edges weren't searched for again with spin–orbit coupling, so its gap with that may be too wide. The ground state's two gaps alone don't show whether spin–orbit coupling has inverted the bands.", "With moments on an open 5f shell, the gap in r²SCAN+rVV10 was typically one to two thirds of HSE06's in our tests, both without spin–orbit coupling, which may narrow them.", "With spin–orbit coupling a gap in r²SCAN+rVV10 is usually too narrow, unless the bands are inverted, so it needn't be nearer the real one than the gap without."], "caution": "Some of these results are doubtful; see the notes after them.", "values": {"magnetic_order": "antiferromagnetic", "kind_of_order_is_decided_in_this_method": true, "net_moment_μB_per_formula_unit": 0.0, "site_moments_μB": {"Np": [3.82, -3.82]}, "with_spin_orbit": {"sizes_of_spin_moments_μB": {"Np": 3.68}}, "without_it_on_the_same_k_points": {"sizes_of_spin_moments_μB": {"Np": 3.82}}, "list_of_orders": [{"order": "the ground state's order (spins opposed in all of the Np–Np pairs at 7.58 Å, half at 7.60 Å and all at 8.46 Å)", "energy_meV_per_magnetic_atom": -196}, {"order": "spins opposed in all of the Np–Np pairs at 7.58 Å, half at 7.60 Å and none at 8.46 Å", "energy_meV_per_magnetic_atom": -195}, {"order": "spins opposed in none of the Np–Np pairs at 7.58 Å, none at 7.60 Å and all at 8.46 Å", "energy_meV_per_magnetic_atom": -0.3}, {"order": "parallel spins", "energy_meV_per_magnetic_atom": 0}]}, "structure": {"cell": {"a": 7.586, "b": 13.162, "c": 8.472, "beta": 107.51}, "sites": [["K", "2a", 0, 0, 0], ["K", "4g", 0, 0.3391, 0], ["Sc", "4h", 0, 0.1677, 0.5], ["Np", "2d", 0, 0.5, 0.5], ["Te", "4i", 0.2172, 0, 0.7041], ["Te", "8j", 0.2442, 0.3245, 0.7062]], "relaxed_in": "r²SCAN+rVV10", "starting_structure": "a calculated one from the Alexandria database"}, "ground_state": {"method": "r²SCAN+rVV10", "program": "dft", "energy_above_hull_meV_per_atom": 0}, "notes_on_the_results": {"notes": ["By their coarse meshes of k-points, the list's energies can be several meV off.", "Spins are opposed in 2/3 of the Np–Np pairs at 7.59 Å and in all at 8.47 Å. The spins form alternating (1 1 −1) layers, 5.8 Å apart. With its spins parallel, the net moment is 4.00 μB per formula unit, which counts the spin outside the spheres too.", "This is the lowest state found from six collinear starts. The list's distances and energies, per Np, are from rougher runs with fewer k-points, on the structure relaxed from parallel spins. With the two compared states relaxed and with the full k-points, this state lies 196 meV per Np below parallel spins. The list leaves out further states, from +0.4 up.", "In its magnetic order, a distortion strains the crystal by up to 0.2%, which is averaged out in the structure that is given."]}}